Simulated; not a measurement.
{"formula": "Sr3Mg7Sn4", "space_group": "C2/m", "property": "relaxed structure and formation energy", "method": {"name": "r²SCAN", "program": "dft", "known_error": "On alloys and other crystals with few anions or none in our tests, it missed measured formation enthalpies by 0.05 eV per atom and volumes by 1.5% on average. Its competing phases and elements may have used any of our builds. Put on one zero, their energies agreed within 0.13 meV per atom in nine of ten, but about one magnetic run in fifty ended in another state."}, "notes": ["A learned potential took the relaxation's first steps, and DFT finished it. No distortion of lower symmetry was looked for, except any that an order of spins or orbitals brings, so the crystal may be unstable against one.", "The values with spin–orbit coupling rest on a further run, with no atom moved. All the others leave it out.", "The hull is built from a list of measured and predicted phases of these elements, in the same method. Most of those were relaxed by a learned potential and then loosely by DFT, which in a few left the potential's cell as it was.", "The states at the Fermi level are averaged over about 0.1 eV.", "A label such as Sr1 counts that element's sites, in the structure's order.", "The formation energy is relative to fcc Sr (ferromagnetic in r²SCAN, unlike the real metal; the moments lower that metal by about 8 meV per Sr atom), hcp Mg and grey Sn.", "Our list of phases has no other structure of this formula, so none was compared.", "r²SCAN puts grey tin, the reference for Sn, about 0.1 eV per atom too far below white tin, the metal (against the real difference in Mehl et al., arXiv:2010.07168). So a metal's formation energy can be about 0.1 eV too high for each Sn atom, as our fit to measured intermetallics also finds, with a wide scatter. That changes its energy above the hull only where elemental Sn is a competing phase."], "values": {"formation_energy_eV_per_atom": -0.452, "energy_above_hull_meV_per_atom": 33, "cohesive_energy_eV_per_atom": 2.62, "band_gap_eV": 0.0, "states_at_fermi_level_per_eV_per_atom": 0.3, "unenhanced_sommerfeld_coefficient_mJ_per_K2_per_mol_of_atoms": 0.72, "density_g_per_cm3": 3.92, "volume_Å3_per_atom": 27.43, "magnetic_order": "none", "formation_energy_with_spin_orbit_eV_per_atom": -0.453, "band_gap_with_spin_orbit_eV": 0.0, "states_at_fermi_level_with_spin_orbit_per_eV_per_atom": 0.3, "dimensions_of_bonding": 3, "is_polar": false, "nearest_neighbours_Å": {"Mg–Sn": 2.9, "Sr–Sn": 3.44}, "neighbours": {"Sr1": "6 Sn (2 at 3.52 and 4 at 3.56 Å) and 10 Mg (2 at 3.88, 4 at 3.89 and 4 at 4.05 Å)", "Sr2": "4 Sn (2 at 3.44 and 2 at 3.46 Å) and 10 Mg at 3.49 to 3.75 Å", "Mg1": "2 Sn at 3.04 Å, 6 Mg (4 at 3.25 and 2 at 3.38 Å) and 4 Sr at 3.75 Å", "Mg2": "3 Sn (2 at 2.93 and 1 at 3.07 Å), 5 Mg (2 at 3.27, 1 at 3.38 and 2 at 3.56 Å) and 4 Sr (2 at 3.56, 1 at 3.59 and 1 at 3.88 Å)", "Mg3": "4 Sn (2 at 2.90, 1 at 2.97 and 1 at 2.99 Å), 1 Mg at 3.22 Å and 5 Sr (2 at 3.49, 1 at 3.71 and 2 at 3.89 Å) [2 more Mg at 3.72 Å]", "Mg4": "3 Sn (1 at 2.90 and 2 at 3.05 Å), 5 Mg (1 at 3.22, 2 at 3.25 and 2 at 3.27 Å) and 4 Sr (1 at 3.63, 1 at 3.67 and 2 at 4.05 Å)", "Sn1": "6 Mg at 2.90 to 3.05 Å and 3 Sr (2 at 3.46 and 1 at 3.52 Å) [1 more Sr at 4.19 Å]", "Sn2": "5 Mg at 2.90 to 3.07 Å and 4 Sr (2 at 3.44 and 2 at 3.56 Å)"}, "lowest_mixture_of_other_formulas": [{"formula": "SrMgSn", "space_group": "Pnma", "share_of_atoms": 0.643, "formation_energy_eV_per_atom": -0.667, "structure_is_from": "the Materials Project"}, {"formula": "Mg2Sn", "space_group": "Fm-3m", "share_of_atoms": 0.214, "formation_energy_eV_per_atom": -0.26, "structure_is_from": "the Materials Project"}, {"formula": "Mg", "share_of_atoms": 0.143}], "energy_above_that_mixture_meV_per_atom": 33}, "structure": {"cell": {"a": 17.964, "b": 4.743, "c": 10.985, "beta": 124.84}, "sites": [["Sr", "2a", 0, 0, 0], ["Sr", "4i", 0.3038, 0, 0.2994], ["Mg", "2c", 0, 0, 0.5], ["Mg", "4i", 0.1604, 0, 0.4297], ["Mg", "4i", 0.3215, 0, 0.9786], ["Mg", "4i", 0.492, 0, 0.6941], ["Sn", "4i", 0.1214, 0, 0.837], ["Sn", "4i", 0.3451, 0, 0.7322]], "relaxed_in": "r²SCAN", "before_relaxation": {"source": "a calculated one from the Alexandria database", "space_group": "C2/m", "cell": {"a": 17.954, "b": 4.778, "c": 11.019, "beta": 124.84}, "sites": [["Sr", "2a", 0, 0, 0], ["Sr", "4i", 0.3035, 0, 0.299], ["Mg", "2c", 0, 0, 0.5], ["Mg", "4i", 0.1586, 0, 0.4314], ["Mg", "4i", 0.3223, 0, 0.9784], ["Mg", "4i", 0.4922, 0, 0.6912], ["Sn", "4i", 0.1217, 0, 0.8377], ["Sn", "4i", 0.3452, 0, 0.7318]]}}, "notes_on_the_results": {"notes": ["The relaxed crystal is itself among the listed phases, one from Alexandria.", "No moments survive from a start with parallel spins."]}, "run_times": {"relaxation_and_ground_state": ["The learned potential PET-MAD, first guess at the structure, which DFT may not use (14 atoms): 16 s on 4 vCPUs (AMD EPYC).", "r²SCAN single point, 2 runs (14 atoms): 20 s (96 k-points, light settings) and 25 s (36 k-points, spin-polarised) on 4 vCPUs (AMD EPYC).", "r²SCAN single point, 2 runs (14 atoms): 15 s (96 k-points, spin-polarised, light settings) and 16 s (288 k-points) on 16 vCPUs (AMD EPYC).", "r²SCAN relaxation (14 atoms, 120 k-points, 5 steps): 17 s on 16 vCPUs (AMD EPYC).", "r²SCAN single point with band energies (14 atoms, 135 k-points, bands at 178 k-points): 23 s on 16 vCPUs (AMD EPYC).", "r²SCAN single point with density of states (14 atoms, 54 k-points, 432-point k-mesh for the density of states): 23 s on 16 vCPUs (AMD EPYC).", "r²SCAN+SOC single point with density of states (14 atoms, 54 k-points, 432-point k-mesh for the density of states): 49 s on 16 vCPUs (AMD EPYC).", "Together these used 42 vCPU-minutes."]}}